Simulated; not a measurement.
{"formula": "BiCu3O2(SeO3)2Cl", "space_group": "Pmmn", "property": "infrared spectrum", "method": {"name": "r²SCAN+rVV10, from the harmonic vibrations at Γ and the Born charges, with those charges from Berry phases, and with the electronic permittivity in HSE06", "program": "dft", "known_error": "In our tests of r²SCAN on 200 measured infrared and Raman lines of 41 crystals, half of the frequencies were within 1.6% and nine in ten within 7%, soft ones worst, but no intensity was compared with a measurement; none of those tests was on a magnet."}, "notes": ["In our tests HSE06's electronic permittivity was 5% below the measured one in MnO, and 7 to 25% below PBEsol+U's in four oxides.", "By symmetry, the optical modes are 12Ag + 6B1g + 9B2g + 12B3g, seen in Raman spectra alone; 14B1u + 14B2u + 11B3u, seen in infrared spectra alone; and 9Au, seen in neither.", "Only a few kinds of bond are examined in naming a mode's motion, so it may also stretch others.", "The lines are at their harmonic, transverse frequencies. Stability away from Γ wasn't calculated. Intensities are areas, averaged over directions and for a mole of the formula as it's written. A relative one has the largest as 100, and is null where symmetry forbids the line. Brackets give the direction of the field that is absorbed. Only the main shares of the kinetic energy are given.", "The values leave out spin–orbit coupling.", "The remaining notes are on the crystal's structure and ground state.", "Without a U, the gap in r²SCAN+rVV10 of a compound with moments on an open d shell can be several times too narrow.", "r²SCAN+rVV10 can choose the wrong magnetic order, or give one to a crystal that really has none."], "caution": "Some of these results are doubtful; see the notes after them.", "structure": {"origin_choice": 2, "cell": {"a": 6.296, "b": 9.625, "c": 7.19}, "sites": [["Bi", "2a", 0.25, 0.25, 0.2478], ["Cu", "2a", 0.25, 0.25, 0.7928], ["Cu", "4c", 0, 0, 0], ["Se", "4e", 0.25, 0.5565, 0.6053], ["Cl", "2b", 0.25, 0.75, 0.1437], ["O", "4e", 0.25, 0.1134, 0.9901], ["O", "4e", 0.25, 0.1184, 0.5863], ["O", "8g", 0.0391, 0.5823, 0.7521]], "relaxed_in": "r²SCAN+rVV10", "starting_structure": "a measured one from the Crystallography Open Database"}, "values": {"infrared_active_lines": 39, "strongest_line_cm-1": 670, "its_intensity_km_per_mol": 1729, "total_intensity_km_per_mol": 7703, "highest_polar_longitudinal_frequency_cm-1": 835, "lines": [{"frequency_cm-1": 15, "symmetry": "B3u (∥ a)", "relative_intensity": 7, "raman_active": false, "kinetic_energy": "Cl 74%, Cu 25%"}, {"frequency_cm-1": 16, "symmetry": "B1g", "relative_intensity": null, "raman_active": true, "kinetic_energy": "O 100%", "motion": "turns SeO₃ groups"}, {"frequency_cm-1": 31, "symmetry": "B2u (∥ b)", "relative_intensity": 8, "raman_active": false, "kinetic_energy": "Cl 72%, Cu 28%"}, {"frequency_cm-1": 35, "symmetry": "Au", "relative_intensity": null, "raman_active": false, "kinetic_energy": "Cu 64%, O 19%, Se 17%"}, {"frequency_cm-1": 38, "symmetry": "B2g", "relative_intensity": null, "raman_active": true, "kinetic_energy": "Cl 83%"}, {"frequency_cm-1": 56, "symmetry": "B2g", "relative_intensity": null, "raman_active": true, "kinetic_energy": "O 63%, Cu 30%", "motion": "turns SeO₃ groups"}, {"frequency_cm-1": 59, "symmetry": "B3u (∥ a)", "relative_intensity": 0, "raman_active": false, "kinetic_energy": "Cu 87%"}, {"frequency_cm-1": 71, "symmetry": "B2u (∥ b)", "relative_intensity": 2, "raman_active": false, "kinetic_energy": "Cu 31%, Se 31%, O 17%"}, {"frequency_cm-1": 74, "symmetry": "B2g", "relative_intensity": null, "raman_active": true, "kinetic_energy": "Bi 74%, Se 16%"}, {"frequency_cm-1": 75, "symmetry": "B3g", "relative_intensity": null, "raman_active": true, "kinetic_energy": "Cl 83%"}, {"frequency_cm-1": 76, "symmetry": "B3g", "relative_intensity": null, "raman_active": true, "kinetic_energy": "Se 59%, O 29%", "motion": "shifts SeO₃ groups"}, {"frequency_cm-1": 83, "symmetry": "Ag", "relative_intensity": null, "raman_active": true, "kinetic_energy": "Bi 79%"}, {"frequency_cm-1": 89, "symmetry": "B3u (∥ a)", "relative_intensity": 6, "raman_active": false, "kinetic_energy": "Bi 59%, Cu 28%"}, {"frequency_cm-1": 94, "symmetry": "Ag", "relative_intensity": null, "raman_active": true, "kinetic_energy": "Cl 91%"}, {"frequency_cm-1": 94, "symmetry": "B1u (∥ c)", "relative_intensity": 7, "raman_active": false, "kinetic_energy": "Cl 56%, Bi 35%"}, {"frequency_cm-1": 102, "symmetry": "Au", "relative_intensity": null, "raman_active": false, "kinetic_energy": "O 40%, Cu 33%, Se 28%"}, {"frequency_cm-1": 109, "symmetry": "B1u (∥ c)", "relative_intensity": 0, "raman_active": false, "kinetic_energy": "Cu 37%, Cl 35%, Bi 19%"}, {"frequency_cm-1": 110, "symmetry": "B2u (∥ b)", "relative_intensity": 6, "raman_active": false, "kinetic_energy": "Bi 45%, Se 27%, Cu 19%"}, {"frequency_cm-1": 117, "symmetry": "Au", "relative_intensity": null, "raman_active": false, "kinetic_energy": "O 61%, Cu 29%", "motion": "turns SeO₃ groups"}, {"frequency_cm-1": 123, "symmetry": "B3g", "relative_intensity": null, "raman_active": true, "kinetic_energy": "Bi 81%"}, {"frequency_cm-1": 131, "symmetry": "B1g", "relative_intensity": null, "raman_active": true, "kinetic_energy": "Se 64%, O 36%", "motion": "shifts SeO₃ groups"}, {"frequency_cm-1": 132, "symmetry": "B2u (∥ b)", "relative_intensity": 1, "raman_active": false, "kinetic_energy": "Cu 42%, Se 31%, Cl 16%"}, {"frequency_cm-1": 134, "symmetry": "B2g", "relative_intensity": null, "raman_active": true, "kinetic_energy": "Cu 56%, O 24%, Cl 16%"}, {"frequency_cm-1": 134, "symmetry": "B3u (∥ a)", "relative_intensity": 0, "raman_active": false, "kinetic_energy": "Cu 45%, Se 31%, O 16%"}, {"frequency_cm-1": 140, "symmetry": "B1u (∥ c)", "relative_intensity": 0, "raman_active": false, "kinetic_energy": "Cu 62%, Se 16%"}, {"frequency_cm-1": 146, "symmetry": "B2g", "relative_intensity": null, "raman_active": true, "kinetic_energy": "O 44%, Se 37%, Bi 19%", "motion": "shifts SeO₃ groups"}, {"frequency_cm-1": 151, "symmetry": "Ag", "relative_intensity": null, "raman_active": true, "kinetic_energy": "Se 62%, O 25%", "motion": "shifts SeO₃ groups"}, {"frequency_cm-1": 159, "symmetry": "B3u (∥ a)", "relative_intensity": 2, "raman_active": false, "kinetic_energy": "O 81%, Cu 17%", "motion": "turns SeO₃ groups"}, {"frequency_cm-1": 163, "symmetry": "B1u (∥ c)", "relative_intensity": 0, "raman_active": false, "kinetic_energy": "Se 56%, Cu 23%, O 20%", "motion": "shifts SeO₃ groups"}, {"frequency_cm-1": 164, "symmetry": "B3g", "relative_intensity": null, "raman_active": true, "kinetic_energy": "Se 55%, O 22%, Cu 20%", "motion": "shifts SeO₃ groups"}, {"frequency_cm-1": 175, "symmetry": "Au", "relative_intensity": null, "raman_active": false, "kinetic_energy": "Cu 65%, O 34%"}, {"frequency_cm-1": 175, "symmetry": "Ag", "relative_intensity": null, "raman_active": true, "kinetic_energy": "Se 41%, Cu 29%, O 24%"}, {"frequency_cm-1": 186, "symmetry": "B2u (∥ b)", "relative_intensity": 5, "raman_active": false, "kinetic_energy": "Cu 55%, O 43%"}, {"frequency_cm-1": 189, "symmetry": "B3u (∥ a)", "relative_intensity": 17, "raman_active": false, "kinetic_energy": "O 53%, Cu 35%"}, {"frequency_cm-1": 195, "symmetry": "Au", "relative_intensity": null, "raman_active": false, "kinetic_energy": "Cu 50%, O 42%"}, {"frequency_cm-1": 196, "symmetry": "B3u (∥ a)", "relative_intensity": 1, "raman_active": false, "kinetic_energy": "Cu 76%"}, {"frequency_cm-1": 203, "symmetry": "B1u (∥ c)", "relative_intensity": 3, "raman_active": false, "kinetic_energy": "Cu 57%, O 31%"}, {"frequency_cm-1": 222, "symmetry": "B3g", "relative_intensity": null, "raman_active": true, "kinetic_energy": "O 41%, Cu 36%, Se 23%"}, {"frequency_cm-1": 230, "symmetry": "Ag", "relative_intensity": null, "raman_active": true, "kinetic_energy": "Se 39%, O 33%, Cu 22%"}, {"frequency_cm-1": 250, "symmetry": "B2u (∥ b)", "relative_intensity": 5, "raman_active": false, "kinetic_energy": "Cu 46%, O 34%"}, {"frequency_cm-1": 274, "symmetry": "B1u (∥ c)", "relative_intensity": 6, "raman_active": false, "kinetic_energy": "Cu 64%, O 26%"}, {"frequency_cm-1": 282, "symmetry": "B3g", "relative_intensity": null, "raman_active": true, "kinetic_energy": "O 58%, Se 21%, Cu 20%"}, {"frequency_cm-1": 294, "symmetry": "B2u (∥ b)", "relative_intensity": 1, "raman_active": false, "kinetic_energy": "Cu 39%, O 34%, Se 26%"}, {"frequency_cm-1": 294, "symmetry": "B1u (∥ c)", "relative_intensity": 0, "raman_active": false, "kinetic_energy": "Cu 57%, Se 32%"}, {"frequency_cm-1": 296, "symmetry": "B2g", "relative_intensity": null, "raman_active": true, "kinetic_energy": "O 82%, Se 16%", "motion": "turns SeO₃ groups"}, {"frequency_cm-1": 297, "symmetry": "B1g", "relative_intensity": null, "raman_active": true, "kinetic_energy": "O 87%", "motion": "turns SeO₃ groups"}, {"frequency_cm-1": 309, "symmetry": "B2u (∥ b)", "relative_intensity": 0, "raman_active": false, "kinetic_energy": "Cu 76%"}, {"frequency_cm-1": 314, "symmetry": "Au", "relative_intensity": null, "raman_active": false, "kinetic_energy": "O 52%, Cu 27%, Se 21%"}, {"frequency_cm-1": 316, "symmetry": "Ag", "relative_intensity": null, "raman_active": true, "kinetic_energy": "O 66%, Se 20%", "motion": "bends SeO₃ groups"}, {"frequency_cm-1": 320, "symmetry": "B3u (∥ a)", "relative_intensity": 4, "raman_active": false, "kinetic_energy": "O 49%, Cu 30%, Se 20%"}, {"frequency_cm-1": 329, "symmetry": "B1u (∥ c)", "relative_intensity": 2, "raman_active": false, "kinetic_energy": "O 59%, Cu 26%", "motion": "bends SeO₃ groups"}, {"frequency_cm-1": 365, "symmetry": "B3g", "relative_intensity": null, "raman_active": true, "kinetic_energy": "O 98%", "motion": "bends SeO₃ groups"}, {"frequency_cm-1": 381, "symmetry": "B2g", "relative_intensity": null, "raman_active": true, "kinetic_energy": "O 95%", "motion": "bends SeO₃ groups"}, {"frequency_cm-1": 397, "symmetry": "B1g", "relative_intensity": null, "raman_active": true, "kinetic_energy": "O 94%", "motion": "bends SeO₃ groups"}, {"frequency_cm-1": 399, "symmetry": "Ag", "relative_intensity": null, "raman_active": true, "kinetic_energy": "O 90%"}, {"frequency_cm-1": 405, "symmetry": "B2u (∥ b)", "relative_intensity": 0, "raman_active": false, "kinetic_energy": "O 91%", "motion": "stretches Cu–O"}, {"frequency_cm-1": 419, "symmetry": "B3u (∥ a)", "relative_intensity": 4, "raman_active": false, "kinetic_energy": "O 87%", "motion": "stretches Cu–O"}, {"frequency_cm-1": 428, "symmetry": "B3g", "relative_intensity": null, "raman_active": true, "kinetic_energy": "O 99%"}, {"frequency_cm-1": 434, "symmetry": "Au", "relative_intensity": null, "raman_active": false, "kinetic_energy": "O 87%", "motion": "stretches Cu–O"}, {"frequency_cm-1": 435, "symmetry": "B1u (∥ c)", "relative_intensity": 8, "raman_active": false, "kinetic_energy": "O 82%, Cu 18%", "motion": "stretches Cu–O"}, {"frequency_cm-1": 455, "symmetry": "Ag", "relative_intensity": null, "raman_active": true, "kinetic_energy": "O 86%"}, {"frequency_cm-1": 457, "symmetry": "B2u (∥ b)", "relative_intensity": 20, "raman_active": false, "kinetic_energy": "O 84%"}, {"frequency_cm-1": 482, "symmetry": "B1g", "relative_intensity": null, "raman_active": true, "kinetic_energy": "O 98%", "motion": "stretches Cu–O"}, {"frequency_cm-1": 487, "symmetry": "B3g", "relative_intensity": null, "raman_active": true, "kinetic_energy": "O 85%", "motion": "stretches Cu–O"}, {"frequency_cm-1": 499, "symmetry": "B2g", "relative_intensity": null, "raman_active": true, "kinetic_energy": "O 96%", "motion": "stretches Cu–O"}, {"frequency_cm-1": 512, "symmetry": "B1u (∥ c)", "relative_intensity": 41, "raman_active": false, "kinetic_energy": "O 86%", "motion": "stretches Cu–O"}, {"frequency_cm-1": 513, "symmetry": "B2u (∥ b)", "relative_intensity": 17, "raman_active": false, "kinetic_energy": "O 83%, Cu 15%", "motion": "stretches Cu–O"}, {"frequency_cm-1": 533, "symmetry": "B3g", "relative_intensity": null, "raman_active": true, "kinetic_energy": "O 91%", "motion": "bends SeO₃ groups"}, {"frequency_cm-1": 534, "symmetry": "Ag", "relative_intensity": null, "raman_active": true, "kinetic_energy": "O 93%", "motion": "stretches Cu–O"}, {"frequency_cm-1": 536, "symmetry": "B2u (∥ b)", "relative_intensity": 8, "raman_active": false, "kinetic_energy": "O 92%", "motion": "bends SeO₃ groups"}, {"frequency_cm-1": 540, "symmetry": "B1u (∥ c)", "relative_intensity": 5, "raman_active": false, "kinetic_energy": "O 92%", "motion": "bends SeO₃ groups"}, {"frequency_cm-1": 542, "symmetry": "Au", "relative_intensity": null, "raman_active": false, "kinetic_energy": "O 80%, Cu 19%", "motion": "stretches Cu–O"}, {"frequency_cm-1": 557, "symmetry": "B3u (∥ a)", "relative_intensity": 51, "raman_active": false, "kinetic_energy": "O 81%, Cu 17%", "motion": "stretches Cu–O"}, {"frequency_cm-1": 570, "symmetry": "Ag", "relative_intensity": null, "raman_active": true, "kinetic_energy": "O 95%", "motion": "stretches Cu–O"}, {"frequency_cm-1": 594, "symmetry": "B1u (∥ c)", "relative_intensity": 0, "raman_active": false, "kinetic_energy": "O 89%", "motion": "stretches Cu–O"}, {"frequency_cm-1": 670, "symmetry": "B3u (∥ a)", "relative_intensity": 100, "raman_active": false, "kinetic_energy": "O 84%, Se 15%", "motion": "stretches Se–O antisymmetrically"}, {"frequency_cm-1": 683, "symmetry": "B2g", "relative_intensity": null, "raman_active": true, "kinetic_energy": "O 84%, Se 16%", "motion": "stretches Se–O antisymmetrically"}, {"frequency_cm-1": 694, "symmetry": "Au", "relative_intensity": null, "raman_active": false, "kinetic_energy": "O 86%", "motion": "stretches Se–O antisymmetrically"}, {"frequency_cm-1": 696, "symmetry": "B2u (∥ b)", "relative_intensity": 76, "raman_active": false, "kinetic_energy": "O 82%, Se 18%", "motion": "stretches Se–O antisymmetrically"}, {"frequency_cm-1": 708, "symmetry": "B3g", "relative_intensity": null, "raman_active": true, "kinetic_energy": "O 83%, Se 17%", "motion": "stretches Se–O antisymmetrically"}, {"frequency_cm-1": 708, "symmetry": "B1g", "relative_intensity": null, "raman_active": true, "kinetic_energy": "O 86%", "motion": "stretches Se–O antisymmetrically"}, {"frequency_cm-1": 751, "symmetry": "Ag", "relative_intensity": null, "raman_active": true, "kinetic_energy": "O 86%", "motion": "stretches Se–O antisymmetrically"}, {"frequency_cm-1": 776, "symmetry": "B1u (∥ c)", "relative_intensity": 24, "raman_active": false, "kinetic_energy": "O 87%", "motion": "stretches Se–O"}, {"frequency_cm-1": 799, "symmetry": "B3g", "relative_intensity": null, "raman_active": true, "kinetic_energy": "O 91%", "motion": "stretches Se–O symmetrically"}, {"frequency_cm-1": 802, "symmetry": "B2u (∥ b)", "relative_intensity": 7, "raman_active": false, "kinetic_energy": "O 90%", "motion": "stretches Se–O symmetrically"}, {"frequency_cm-1": 828, "symmetry": "Ag", "relative_intensity": null, "raman_active": true, "kinetic_energy": "O 91%", "motion": "stretches Se–O symmetrically"}, {"frequency_cm-1": 835, "symmetry": "B1u (∥ c)", "relative_intensity": 0, "raman_active": false, "kinetic_energy": "O 89%", "motion": "stretches Se–O"}]}, "ground_state": {"method": "r²SCAN+rVV10", "program": "dft", "energy_above_hull_meV_per_atom": 0, "magnetic_order": "ferromagnetic", "kind_of_order_is_decided_in_this_method": false}, "notes_on_the_results": {"notes": ["The Born charges, as means over directions and each element's atoms, are 4.95 for Bi, 1.77 for Cu, 2.77 for Se, −1.49 for Cl and −1.79 for O. A line's dipole needn't follow from the mean Born charges, since their principal values run from 1.31 to 2.18 for Cu, from 1.04 to 3.78 for Se, from −1.73 to −1.08 for Cl and from −3.41 to −0.94 for O.", "The polar mode at 15 cm⁻¹ is so soft that a small error in the forces would move it far.", "The lowest vibration at Γ, at 15 cm⁻¹, is too near zero to tell whether the crystal would distort.", "The remaining notes are on the crystal's structure and ground state.", "The magnetic order is undecided, since the lowest states are too close to rank with confidence.", "The gap depends on the order: in r²SCAN+rVV10 and on the same k-points, another state, with opposed spins and no net moment, has a gap that is 0.07 eV wider."]}, "run_times": {"this_property": ["r²SCAN+rVV10 finite-difference Γ-point phonons with their ground state, 2 runs (30 atoms, spin-polarised): 62 min (72 k-points) and 2.8 h (224 k-points) on 16 vCPUs (Intel Xeon).", "r²SCAN+rVV10 single point with Berry-phase polarisation, 31 runs (30 atoms, 144 k-points, spin-polarised): 2.8 to 16 min each on 16 vCPUs, summing to 3.7 h.", "HSE06 single point (30 atoms, 24 k-points, spin-polarised): 71 s on 16 vCPUs (AMD EPYC).", "HSE06 DFPT permittivity and Born charges with their ground state (30 atoms, 24 k-points, spin-polarised): 53 min on 32 vCPUs (AMD EPYC).", "Together these used 149 vCPU-hours."]}}